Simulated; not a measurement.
{"formula": "Fe2PaTiO6", "space_group": "P1", "property": "Bader charges", "method": {"name": "r²SCAN+U (U = 2.5 eV on Fe and 1.4 eV on Ti), with Bader's analysis of the density", "program": "our DFT code", "known_error": "In our tests on over 100 crystals, our DFT code's and VASP's mean charges of an element differed by 0.01 e in the median, and by about 0.3 e at most, in perchlorates, where our DFT code's match a calculation with all the electrons."}, "notes": ["A Bader charge is not an oxidation state: in a salt it's usually smaller, and in an alloy it also counts how the atoms share the space.", "Our own script averages the atoms' charges, and gives any maximum of the density on a bond between two like atoms of a non-metal or metalloid to those atoms.", "The values leave out spin–orbit coupling.", "The remaining notes are on the crystal's structure and ground state.", "Few compounds of Pa have been made, so a missing competing phase is likelier than usual.", "In our tests on oxides, the gap in r²SCAN with a U missed measured ones by 0.5 eV on average, and was about as often too wide as too narrow.", "r²SCAN+U can choose the wrong magnetic order, or give one to a crystal that really has none."], "caution": "The crystal's structure or ground state is in some doubt; see the notes after the results.", "values": {"mean_charges_e": {"Fe": 1.45, "Pa": 2.91, "Ti": 2.09, "O": -1.32}, "mean_basin_volumes_Å3": {"Fe": 9.9, "Pa": 15.6, "Ti": 8.4, "O": 12.9}}, "structure": {"cell": {"a": 5.322, "b": 5.423, "c": 5.726, "alpha": 61.8, "beta": 90.29, "gamma": 60.83}, "sites": [["Fe", "1a", 0, 0, 0], ["Fe", "1a", 0.4961, 0.0158, 0.4967], ["Pa", "1a", 0.2893, 0.4339, 0.8775], ["Ti", "1a", 0.7887, 0.4319, 0.3824], ["O", "1a", 0.0897, 0.2377, 0.1835], ["O", "1a", 0.1736, 0.225, 0.6765], ["O", "1a", 0.4181, 0.5324, 0.1839], ["O", "1a", 0.5875, 0.5382, 0.6677], ["O", "1a", 0.7028, 0.9157, 0.1722], ["O", "1a", 0.8795, 0.9389, 0.6661]], "relaxed_in": "r²SCAN+U (U = 2.5 eV on Fe and 1.4 eV on Ti)", "starting_structure": "a calculated one from the Alexandria database"}, "ground_state": {"method": "r²SCAN+U", "program": "our DFT code", "energy_above_hull_meV_per_atom": 115, "magnetic_order": "ferrimagnetic"}, "notes_on_the_results": {"notes": ["The remaining notes are on the crystal's structure and ground state.", "The lowest calculated mixture of competing phases rests on the fitted energy of Fe, with which that metal's compounds are usually off by 0.1 eV for each of its atoms, and seldom by over 0.3. Alloys and other metal-rich compounds of Fe are left out in r²SCAN+U, and one of them might lower the mixture."]}, "run_times": {"this_property": ["Our DFT code, r²SCAN+U single point with Bader charges (10 atoms, 7×7×7 k-mesh, spin-polarised): 1.9 min on 16 vCPUs (Intel Xeon)."]}}